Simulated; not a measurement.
{"formula": "KLiWO4·H2O", "space_group": "Pbca", "property": "relaxed structure and formation energy", "method": {"name": "r²SCAN", "program": "dft", "known_error": "On oxides and halides in our tests, it missed measured formation enthalpies by 0.07 eV per atom and volumes by 1% on average. Its competing phases and elements may have used any of our builds. Put on one zero, their energies agreed within 0.13 meV per atom in nine of ten, but about one magnetic run in fifty ended in another state."}, "notes": ["A learned potential took the relaxation's first steps, and DFT finished it. No distortion of lower symmetry was looked for, except any that an order of spins or orbitals brings, so the crystal may be unstable against one.", "The values with spin–orbit coupling rest on a further run, with no atom moved. All the others leave it out.", "The hull is built from a list of measured and predicted phases of these elements, in the same method. Most of those were relaxed by a learned potential and then loosely by DFT, which in a few left the potential's cell as it was.", "In our tests the cohesive energies of 22 transition metals missed by 0.4 eV per atom on average, and a compound carries its elements' errors in proportion.", "The formation energy leaves out zero-point energy, which matters with so much hydrogen.", "A label such as O1 counts that element's sites, in the structure's order.", "The formation energy is relative to bcc K, bcc Li, bcc W, O₂ molecules and H₂ molecules.", "Our list of phases has no other structure of this formula, so none was compared.", "In a wide-gap oxide of Ti, V, Nb, Ta, Mo or W, the gap in r²SCAN is typically 0 to 15% below the measured edge of absorption, by our tests."], "values": {"formation_energy_eV_per_atom": -2.004, "energy_above_hull_meV_per_atom": 0, "cohesive_energy_eV_per_atom": 4.93, "band_gap_eV": 5.74, "gap_is_direct": false, "least_direct_gap_eV": 5.77, "density_g_per_cm3": 3.95, "volume_Å3_per_atom": 13.12, "magnetic_order": "none", "formation_energy_with_spin_orbit_eV_per_atom": -1.999, "band_gap_with_spin_orbit_eV": 5.7, "least_direct_gap_with_spin_orbit_eV": 5.73, "dimensions_of_bonding": 3, "is_polar": false, "nearest_neighbours_Å": {"O–H": 0.98, "W–O": 1.76, "Li–O": 1.9, "K–O": 2.78}, "neighbours": {"K": "8 O at 2.78 to 3.06 Å [1 more O at 3.63 Å]", "Li": "4 O at 1.90 to 1.97 Å [LiO₄ tetrahedron, angles 102 to 117°]", "W": "4 O (1 at 1.76, 1 at 1.78 and 2 at 1.79 Å) [WO₄ tetrahedron]", "O1": "1 W at 1.76 Å and 2 K at 2.78 and 2.84 Å", "O2 and O5": "1 H at 1.67 to 1.76 Å (bonded to another atom), 1 W at 1.79 Å, 1 Li at 1.90 to 1.94 Å and 1 K at 2.84 to 3.06 Å", "O3": "1 W at 1.78 Å, 1 Li at 1.91 Å and 2 K at 2.79 and 3.06 Å", "O4": "2 H at 0.98 and 0.99 Å (104° apart), 1 Li at 1.97 Å and 2 K at 2.96 and 2.99 Å", "H1": "1 O at 0.98 Å, facing 1 O at 1.76 Å (O–H···O 173°)", "H2": "1 O at 0.99 Å, facing 1 O at 1.67 Å (O–H···O 176°)"}, "shortest_distances_of_other_pairs_Å": {"K–Li": 3.17, "Li–W": 3.33, "K–W": 3.74}, "lowest_mixture_of_other_formulas": [{"formula": "KLiWO4", "space_group": "Cc", "share_of_atoms": 0.7, "formation_energy_eV_per_atom": -2.403, "structure_is_by_analogy": true}, {"formula": "H2O", "space_group": "Cmc2_1", "share_of_atoms": 0.3, "formation_energy_eV_per_atom": -1.045, "structure_is_from": "the Materials Project"}], "energy_above_that_mixture_meV_per_atom": -9}, "measured": ["Measured at 293 K: a = 7.767 Å, b = 12.876 Å and c = 10.671 Å (Evans and Howard, Acta Crystallographica E, 2002; COD 2200819). The relaxed volume is 1.7% smaller. In the measured cell, the relaxed fractional coordinates put every atom but H within 0.05 Å of its measured place, and every H within 0.14 Å. A measured place of H is often rough, above all where it was found with X-rays, which hardly see H and put it too near the atom that it is bonded to.", "Measured: volume 13.34 Å³/atom (293 K, diffraction)."], "structure": {"cell": {"a": 7.691, "b": 12.837, "c": 10.628}, "sites": [["K", "8c", 0.1883, 0.1332, 0.197], ["Li", "8c", 0.0132, 0.1768, 0.9317], ["W", "8c", 0.0631, 0.6235, 0.87], ["O", "8c", 0.0334, 0.0031, 0.6669], ["O", "8c", 0.0666, 0.1945, 0.5191], ["O", "8c", 0.0809, 0.7012, 0.7316], ["O", "8c", 0.1384, 0.6056, 0.4462], ["O", "8c", 0.2251, 0.1007, 0.934], ["H", "8c", 0.1597, 0.5302, 0.4431], ["H", "8c", 0.2514, 0.6357, 0.4723]], "relaxed_in": "r²SCAN", "before_relaxation": {"source": "a measured one from the Crystallography Open Database", "space_group": "Pbca", "cell": {"a": 7.767, "b": 12.876, "c": 10.671}, "sites": [["K", "8c", 0.1933, 0.1318, 0.1969], ["Li", "8c", 0.0162, 0.1775, 0.9315], ["W", "8c", 0.0621, 0.6248, 0.869], ["O", "8c", 0.0312, 0.0056, 0.6694], ["O", "8c", 0.0663, 0.1933, 0.5193], ["O", "8c", 0.0782, 0.7027, 0.7332], ["O", "8c", 0.135, 0.6037, 0.4492], ["O", "8c", 0.2292, 0.1022, 0.9332], ["H", "8c", 0.164, 0.5345, 0.447], ["H", "8c", 0.234, 0.637, 0.474]]}}, "notes_on_the_results": {"notes": ["Through its 4 O, Li shares corners with 3 W. Through its 4 O, W shares corners with 3 Li. That count leaves out K.", "The relaxed crystal is itself among the listed phases, one from the Materials Project, and the Materials Project or the COD lists a sample in its space group.", "No moments survive from a start with parallel spins.", "The band gap is indirect, from Γ to the zone-boundary point k = (0.5, 0, 0). The least direct gap lies at a point near k = (0.33, 0, 0). Here k is in the reciprocal axes of the conventional cell."]}, "run_times": {"relaxation_and_ground_state": ["The learned potential PET-MAD, first guess at the structure, which DFT may not use (80 atoms): 24 s on 4 vCPUs (AMD EPYC).", "r²SCAN single point, 3 runs (80 atoms): from 12 s (8 k-points) to 25 s (54 k-points) on 16 vCPUs (AMD EPYC), summing to 61 s.", "r²SCAN relaxation (80 atoms, 12 k-points, 6 steps): 22 s on 16 vCPUs (AMD EPYC).", "r²SCAN single point with band energies, 3 runs (80 atoms, 12 k-points): from 20 s (bands at 7 k-points) to 47 s (bands at 29 k-points) on 16 vCPUs, summing to 93 s.", "r²SCAN+SOC single point with band energies (80 atoms, 8 k-points, bands at 15 k-points): 79 s on 16 vCPUs (AMD EPYC).", "Together these used 70 vCPU-minutes."]}}